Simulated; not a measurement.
{"formula": "Al(H2PO2)3", "space_group": "C2/c", "property": "band gap", "method": {"name": "HSE06, without phonons or spin–orbit coupling, but for the values that name the coupling", "program": "dft"}, "notes": ["HSE06's band edges were sought on its k-mesh, at points where the ground state's bands lie at or near their edges, and where its own levels pointed to a narrower gap. So a place that symmetry doesn't fix is usually taken from those bands, and is only rough.", "Coordinates of k are in the reciprocal axes of the conventional cell."], "values": {"band_gap_eV": 7.39, "gap_type": "indirect", "valence_top_at": "near k = (0, 0.62, 0)", "conduction_bottom_at": "Γ", "least_direct_gap_eV": 7.54, "least_direct_gap_at": "Γ", "band_gap_with_spin_orbit_eV": 7.39}, "structure": {"cell": {"a": 12.01, "b": 7.864, "c": 7.872, "beta": 109.64}, "sites": [["Al", "4c", 0.25, 0.25, 0], ["H", "8f", 0.0664, 0.018, 0.6793], ["H", "8f", 0.0872, 0.4914, 0.1711], ["H", "8f", 0.099, 0.291, 0.3772], ["P", "4e", 0, 0.8733, 0.25], ["P", "8f", 0.1687, 0.3968, 0.3093], ["O", "8f", 0.0828, 0.2302, 0.9031], ["O", "8f", 0.2381, 0.4871, 0.9607], ["O", "8f", 0.2416, 0.2837, 0.2321]], "relaxed_in": "r²SCAN", "starting_structure": "a calculated one from the Open Quantum Materials Database"}, "ground_state": {"method": "r²SCAN", "program": "dft", "energy_above_hull_meV_per_atom": 33, "band_gap_eV": 6.29, "magnetic_order": "none"}, "notes_on_the_results": {"notes": ["Spin–orbit coupling doesn't change the gap in r²SCAN on this structure, and so is taken not to change HSE06's."], "on_the_method": {"known_error": "In our tests on 19 crystals other than halides to which it gave over 6 eV, HSE06 missed the measured gap, mostly an edge of absorption, by 0.65 eV on average, and was usually too narrow."}}, "run_times": {"this_property": ["HSE06 single point with band energies (32 atoms, 18 k-points, bands at 5 k-points): 11 s on 16 vCPUs (AMD EPYC).", "r²SCAN+SOC single point with band energies (32 atoms, 24 k-points, with a search for the band edges over many further k-points): 21 s on 16 vCPUs (Intel Xeon).", "Together these used 8.5 vCPU-minutes.", "Of these, the runs added for a study of the band edges with spin–orbit coupling (methods run: r²SCAN+SOC) used 5.6 vCPU-minutes.", "A calculation may also rest on runs that weren't added for it."]}}